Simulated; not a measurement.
{"formula": "CsTl(SH)2", "space_group": "I4/m", "property": "spin–orbit splittings at the band edges", "method": {"name": "r²SCAN with spin–orbit coupling", "program": "dft", "known_error": "In our tests on 11 semiconductors with no atom heavier than tellurium, r²SCAN's split-off energies were typically 5% under the measured ones (in Carrier and Wei, arXiv:cond-mat/0403409), while its gaps are usually too narrow, and its spin splittings have had only one test against measurement (Sakano et al., arXiv:1205.3005)."}, "notes": ["The bands, and so the gap, were made self-consistent with spin–orbit coupling, with no atom moved.", "The crystal has an inversion, which with time reversal keeps every level twofold, so no band's spins are split.", "Coordinates of k are in the reciprocal axes of the conventional cell.", "The remaining notes are on the crystal's structure and ground state.", "The gap in r²SCAN+rVV10 is typically 20 to 30% too narrow, by our tests.", "With spin–orbit coupling a gap in r²SCAN+rVV10 is usually too narrow, so it needn't be nearer the real one than the gap without."], "values": {"r²SCAN_gap_without_the_coupling_eV": 2.43, "r²SCAN_gap_with_the_coupling_eV": 2.2, "valence_top_at": "zone-boundary point k = (0, 0, 1)", "conduction_bottom_at": "zone-boundary point k = (0, 0, 1)", "valence_spin_splitting_meV": 0, "valence_spin_splitting_coefficient_α_eV_Å": 0, "conduction_spin_splitting_meV": 0, "conduction_spin_splitting_coefficient_α_eV_Å": 0}, "structure": {"cell": {"a": 7.736, "c": 9.365}, "sites": [["Cs", "4d", 0, 0.5, 0.25], ["Tl", "4e", 0, 0, 0.1958], ["H", "8h", 0.2402, 0.3963, 0], ["S", "8h", 0.2212, 0.7528, 0]], "relaxed_in": "r²SCAN+rVV10", "starting_structure": "a calculated one, made by putting other elements into a structure from the Materials Project or the Crystallography Open Database and relaxing it with the learned potential PET-OMat"}, "ground_state": {"method": "r²SCAN+rVV10", "program": "dft", "energy_above_hull_meV_per_atom": 14, "magnetic_order": "none"}, "notes_on_the_results": {"notes": ["Without the coupling, neither edge is a threefold level that lies clear of the other bands, so no split-off energy is given."]}, "run_times": {"this_property": ["r²SCAN single point, 2 runs (12 atoms): 9 s (5×5×5 k-mesh) and 10 s (45 k-points) on 4 vCPUs (Intel Xeon).", "r²SCAN single point with band energies, 2 runs (12 atoms, 45 k-points): 6 s (bands at 3 k-points) and 12 s (bands at 45 k-points) on 4 vCPUs (Intel Xeon).", "r²SCAN+SOC single point with band energies (12 atoms, 45 k-points, with a search for the band edges over many further k-points): 22 s on 16 vCPUs (Intel Xeon).", "Together these used 8.3 vCPU-minutes."]}}